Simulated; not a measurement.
{"formula": "Ti5CrGa2", "space_group": "P-4m2", "property": "magnetocrystalline anisotropy and orbital moments", "method": {"name": "r²SCAN with spin–orbit coupling, in the projected form, by second variation, summed by tetrahedra", "program": "dft", "known_error": "On 20 ferromagnetic metals in our tests, given their measured structures and orders, it had the measured easy direction for 16 and the anisotropy constant within a factor of two for 10, but another order can reverse its sign. r²SCAN has no unique form for spins that can tilt. On 60 random magnets with small cells, in the DFT code but with smearing, older PAW data and coarser k-meshes, the spin–orbit part in its multicollinear form, which we trust less, differed from the projected form's by a median of 21%, and had the other sign for 6. In the projected form, second variation came within 10% of self-consistent runs for 56 of the 58 of those that had both."}, "notes": ["The anisotropy is for 0 K, and includes the dipolar energy. We haven't tested the orbital moments against measurements.", "An element's sites are numbered as they come in the structure.", "The remaining notes are on the crystal's structure and ground state.", "r²SCAN puts the magnetic metals Cr, Fe and Co too low in energy beside many of their compounds, so one that has been made can seem unstable, most of all where that element is among its competing phases.", "r²SCAN can give a metal moments that are too large, or that the real one lacks, and can choose the wrong order."], "caution": "The crystal's structure or ground state is in some doubt; see the notes after the results.", "structure": {"cell": {"a": 5.014, "c": 5.047}, "sites": [["Ti", "1a", 0, 0, 0], ["Ti", "4k", 0.2485, 0.5, 0.2554], ["Cr", "1d", 0, 0, 0.5], ["Ga", "2g", 0, 0.5, 0.7502]], "relaxed_in": "r²SCAN", "starting_structure": "a calculated one from the Open Quantum Materials Database"}, "values": {"anisotropy_constant_MJ_per_m3": 0.055, "anisotropy_energy_meV_per_magnetic_atom": 0.043, "easy_axis": "b", "hard_axis": "c", "direction_is_clear_of_the_k_point_error": true, "orbital_moments_μB": {"spins along b": {"Ti1": -0.014, "Ti2": -0.012, "Cr": -0.015}, "spins along a": {"Ti1": -0.013, "Ti2": -0.009, "Cr": -0.015}}}, "ground_state": {"method": "r²SCAN", "program": "dft", "energy_above_hull_meV_per_atom": 63, "magnetic_order": "antiferromagnetic"}, "notes_on_the_results": {"notes": ["In the calculated order, spins are opposed in half of the Cr–Cr pairs at 5.01 Å and in none at 5.05 Å. The real crystal's pattern can be another.", "Spin–orbit coupling is added to the collinear state by second variation. In r²SCAN the spin moments within atomic spheres are Ti1 ±0.91; Ti2 ±0.66 and 0.00; Cr ±2.72 μB. The magnetic atoms are taken to be those of Cr.", "The easiest direction is b. Spins along a cost 0.043 meV per magnetic atom more, and along c, the hardest, 0.186. The barrier between the first two is K = 0.055 MJ/m³, to within about 0.002 from the k-points and how they are summed. The order has less symmetry than the crystal, and this is for the domain whose spins are reversed by the shortest step along b and kept by that along a.", "In meV per magnetic atom, the energy along a less that along b is made of +0.0326 from spin–orbit coupling in second variation with smearing, −0.0031 from removing the smearing and +0.0138 from the dipolar fields between the atoms (without a sample's shape). Half the change in each element's spin–orbit energy is Ti +0.0219, Cr +0.0042, Ga +0.0067. That splits what two elements cause together equally between them, and would add up to the first part if second order were exact.", "Orbital moments are means over a site's atoms, projected on orthogonalised (Löwdin) atomic orbitals, in second variation, and positive where parallel to the atom's spin.", "The dipolar part is summed over the spin density of the run without spin–orbit coupling. It leaves out each atom's field on itself, taking an atom to be all the points that lie nearest to it. With touching spheres as the atoms, it would be +0.0120 meV per magnetic atom, in place of +0.0138.", "In its projected form, r²SCAN sees the spin density only along the direction that is being tested, so a tilt of the spins away from that direction has no exchange field.", "The finest k-mesh has 1,152 points. The directions' energies are summed on it by tetrahedra, which have no smearing but converge more slowly with the k-mesh. The density, the spin and orbital moments and the elements' shares have a Gaussian smearing of 0.1 eV. The PAW data and the cutoff, of 528 eV, are the defaults of the DFT code.", "The remaining notes are on the crystal's structure and ground state.", "In its magnetic order, a distortion strains the crystal by up to 1.0%, which is averaged out in the structure that is given."]}, "run_times": {"this_property": ["r²SCAN single point (16 atoms, 144 k-points, spin-polarised): 91 s on 8 vCPUs (Intel Xeon).", "NumPy and SciPy, dipolar sum over the spin density: 13 s on 8 vCPUs (Intel Xeon).", "r²SCAN single point with force-theorem magnetic anisotropy, continued from the converged state (16 atoms, 144 k-points, 1,152-point k-mesh for the non-self-consistent bands, spin-polarised): 14 min on 8 vCPUs (Intel Xeon).", "Together these used 2.1 vCPU-hours."]}}